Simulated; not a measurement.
{"formula": "LiGdCu2F8", "space_group": "I422", "property": "Mössbauer parameters", "of": {"nucleus": "155Gd"}, "method": {"name": "r²SCAN", "program": "dft", "known_error": "In our tests its isomer shifts missed 17 measured ones by 0.02 mm/s on average, of a range of 0.7."}, "notes": ["The parameters are for atoms at rest. Velocities are for the γ ray of 86.5 keV. They are calculated without the U, on the structure and in the magnetic order that r²SCAN+U gave. The coupling is eQVzz, for the ground level's tabulated quadrupole moment Q of +1270 mb (Stone, IAEA, INDC(NDS)-0833, 2021).", "The isomer shift is against a source in SmPd₃, from the density at the nucleus by a straight line that is fitted to the measured shifts of 17 sites. Thirteen of those sites are in closely related silicides, and none is in an oxide. In our tests on three metals, Vzz was 0.4 to 1.6 times the measured one.", "Spin–orbit coupling is left out, which can move the gradients at and beside Gd. In our tests it moved some heavy elements' by next to nothing, and Bi's in Bi₂Se₃ by over half.", "The gradients are those of the magnetic state, whose order, uneven filling of the orbitals or slight distortion can give a site a gradient or an asymmetry that the structure's symmetry forbids.", "The remaining notes are on the crystal's structure and ground state.", "In our tests on five chlorides and bromides, the gap in r²SCAN with a U was up to 1.5 eV too narrow. We have tested no fluoride, whose gap may be several eV too narrow.", "r²SCAN+U can choose the wrong magnetic order, or give one to a crystal that really has none."], "caution": "The crystal's structure or ground state is in some doubt; see the notes after the results.", "structure": {"cell": {"a": 5.277, "c": 10.278}, "sites": [["Li", "2a", 0, 0, 0], ["Gd", "2b", 0, 0, 0.5], ["Cu", "4d", 0, 0.5, 0.25], ["F", "16k", 0.1836, 0.3173, 0.6217]], "relaxed_in": "r²SCAN+U (U = 3 eV on Cu)", "starting_structure": "a calculated one, made by putting other elements into a structure from the Materials Project or the Crystallography Open Database and relaxing it with the learned potential PET-OMat"}, "values": {"sites": {"Gd": {"isomer_shift_mm_per_s": 0.6, "quadrupole_coupling_mm_per_s": 4.05, "Vzz_1e21_V_per_m2": 9.19, "asymmetry": 0, "Vzz_axis": "along c"}}}, "ground_state": {"method": "r²SCAN+U", "program": "dft", "energy_above_hull_meV_per_atom": 35, "magnetic_order": "ferrimagnetic", "kind_of_order_is_decided_in_this_method": false}, "notes_on_the_results": {"notes": ["No hyperfine field is given, since in our tests at Eu and Gd its contact part was 3 to 8 times the whole measured field.", "The remaining notes are on the crystal's structure and ground state.", "The magnetic order is undecided, since the lowest states are too close to rank with confidence.", "The gap depends on the order: in r²SCAN+U and on the same k-points, another state, with opposed spins and no net moment, has a gap that is 0.17 eV wider.", "The electrons with a U may settle in several states, and this is the lowest that a search found in this cell."]}, "run_times": {"this_property": ["r²SCAN single point, 2 runs (12 atoms, spin-polarised): 29 s (75 k-points) and 99 s (245 k-points) on 4 vCPUs (Intel Xeon).", "r²SCAN single point with electric field gradients (12 atoms, 245 k-points, spin-polarised): 93 s on 4 vCPUs (Intel Xeon).", "Together these used 15 vCPU-minutes."]}}